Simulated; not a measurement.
{"formula": "SnAs4Te7", "space_group": "P-3m1", "property": "refractive index and optical absorption", "method": {"name": "r²SCAN+rVV10 by independent particles, moved to HSE06's gap, without excitons, local fields, phonons or spin–orbit coupling", "program": "dft", "known_error": "In our test on PbTe, whose gap spin–orbit coupling nearly closes, this method falsely made it a solar cell of 28% efficiency."}, "notes": ["Local fields would lower the index and the absorption most for light polarised perpendicular to its layers. In our tests on four layered semiconductors, that index less the one within the layers was 0.2 to 0.6 too high, so a large birefringence may be half the real one, and a small one many times too small or of the wrong sign.", "Coordinates of k are in the reciprocal axes of the conventional cell.", "The remaining notes are on the crystal's structure and ground state.", "With spin–orbit coupling a gap in r²SCAN+rVV10 is usually too narrow, so it needn't be nearer the real one than the gap without."], "caution": "Some of these results are doubtful; see the notes after them.", "structure": {"cell": {"a": 4.117, "c": 23.395}, "sites": [["Sn", "1a", 0, 0, 0], ["As", "2d", "1/3", "2/3", 0.1635], ["As", "2d", "1/3", "2/3", 0.4225], ["Te", "1b", 0, 0, 0.5], ["Te", "2c", 0, 0, 0.229], ["Te", "2d", "1/3", "2/3", 0.6445], ["Te", "2d", "1/3", "2/3", 0.9154]], "relaxed_in": "r²SCAN+rVV10", "starting_structure": "a calculated one from the Open Quantum Materials Database"}, "values": {"refractive_index_at_long_wavelengths": 7.66, "electronic_permittivity": 58.7, "refractive_index_at_589_nm": 4.98, "refractive_index_at_589_nm_by_polarisation": {"across c": 4.57, "along c": 5.77}, "birefringence_at_long_wavelengths": 0.602, "birefringence_at_589_nm": 1.2, "abbe_number": null, "onset_of_direct_absorption_at_1_per_μm_eV": 0.47, "onset_above_band_gap_eV": 0.05, "onset_of_direct_absorption_at_10_per_μm_eV": 0.69, "direct_absorption_at_589_nm_per_μm": 140, "efficiency_of_an_ideal_solar_cell_0.5_μm_thick_by_direct_absorption_percent": 10.6}, "ground_state": {"method": "r²SCAN+rVV10", "program": "dft", "energy_above_hull_meV_per_atom": 27, "magnetic_order": "none"}, "notes_on_the_results": {"notes": ["Spin–orbit coupling takes much of HSE06's gap, so this spectrum, which lacks it, may be far from the real one.", "Every transition is moved up by 0.16 eV, which makes the least direct gap 0.46 eV, as in HSE06. The band gap in HSE06 is 0.42 eV, and without phonons nothing is absorbed between the two.", "The transition across r²SCAN+rVV10's least direct gap, at a point near k = (0, 0.12, 0.38), is allowed: its Kane energy 2|p|²/m is 1.29 eV, as a mean over polarisations (0.02 across c and 3.9 along c).", "The polarisations' onsets lie close together: their spread, from where one reaches 1 per μm to where all do, is 0.03 eV.", "Up to 7 eV, the mean ε₂, smoothed, has a peak of 83 at 1.4 eV.", "Light of 589 nm lies above the direct gap, so the index there is the real part of a complex one, which we haven't tested and which can change fast with the wavelength. The mean index doesn't rise from 656 nm to 486, where it is 5.77 and 2.38, so it has no Abbe number.", "Sunlight (AM1.5G) offers 66.8 mA/cm² above the band gap of 0.42 eV, of which a film 500 nm thick on a mirror, with no reflection at its front, absorbs 66.7. With only the radiative loss of a perfect absorber with that gap, a film's efficiency would be 10.6%.", "Spin–orbit coupling, which is left out, narrows the least direct gap by 0.18 eV, and may move the onsets by as much. A solar cell's efficiency could be far from this one.", "Spin–orbit coupling may invert these bands, which would make this spectrum's edge false.", "The onsets share the error of HSE06's gap. In our tests on 27 semiconductors to which it gave under 1 eV, HSE06 missed the measured gap by 0.2 eV on average.", "The remaining notes are on the crystal's structure and ground state.", "In r²SCAN+rVV10, a gap as narrow as this crystal's is often half the real one, or less."]}, "run_times": {"this_property": ["HSE06 single point with band energies, 4 runs (12 atoms, 98 k-points): from 80 s (bands at 7 k-points) to 1.8 min (bands at 20 k-points) on 16 vCPUs (AMD EPYC), summing to 6.0 min.", "r²SCAN+rVV10 single point with independent-particle optics, 2 runs (12 atoms, 144 k-points): 37 s (1 k-point for the optics, 16 empty bands) and 9.9 min (61 empty bands) on 4 vCPUs (AMD EPYC).", "Together these used 2.3 vCPU-hours."]}}